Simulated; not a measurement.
{"formula": "La2AgAlSe5", "space_group": "Cmc2_1", "property": "Bader charges", "method": {"name": "r²SCAN+rVV10, with Bader's analysis of the density", "program": "our DFT code", "known_error": "In our tests on over 100 crystals, our DFT code's and VASP's mean charges of an element differed by 0.01 e in the median, and by about 0.3 e at most, in perchlorates, where our DFT code's match a calculation with all the electrons."}, "notes": ["Sites are numbered by element in the order of the structure's list, and are given only where an element's atoms differ by 0.05 e or more.", "A Bader charge is not an oxidation state: in a salt it's usually smaller, and in an alloy it also counts how the atoms share the space.", "Our own script averages the atoms' charges, and gives any maximum of the density on a bond between two like atoms of a non-metal or metalloid to those atoms.", "The remaining notes are on the crystal's structure and ground state.", "r²SCAN+rVV10 puts Cu's and Ag's filled d levels too high, so such a compound's gap is typically 0.6 to 1.1 eV too narrow, and can close."], "structure": {"cell": {"a": 4.101, "b": 18.162, "c": 11.917}, "sites": [["Ag", "4a", 0, 0.2234, 0], ["La", "4a", 0, 0.1217, 0.3401], ["La", "4a", 0, 0.1273, 0.7216], ["Al", "4a", 0, 0.43, 0.5721], ["Se", "4a", 0, 0.0417, 0.9683], ["Se", "4a", 0, 0.2925, 0.3493], ["Se", "4a", 0, 0.3146, 0.6664], ["Se", "4a", 0, 0.3669, 0.0266], ["Se", "4a", 0, 0.4967, 0.746]], "relaxed_in": "r²SCAN+rVV10", "starting_structure": "a calculated one from the Alexandria database"}, "values": {"mean_charges_e": {"Ag": 0.35, "La": 1.85, "Al": 2.21, "Se": -1.25}, "charges_of_unlike_sites_e": {"Se1": -1.43, "Se2": -1.06, "Se3": -1.28, "Se4": -1.15, "Se5": -1.35}, "mean_basin_volumes_Å3": {"Ag": 19.3, "La": 21.6, "Al": 6.3, "Se": 30.6}}, "ground_state": {"method": "r²SCAN+rVV10", "program": "our DFT code", "energy_above_hull_meV_per_atom": 32, "magnetic_order": "none"}, "run_times": {"this_property": ["Our DFT code, r²SCAN+rVV10 single point with Bader charges (18 atoms, 80 k-points): 27 s on 16 vCPUs (AMD EPYC)."]}}